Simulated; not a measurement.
{"formula": "LiTmNiSn", "space_group": "F-43m", "property": "Bader charges", "method": {"name": "r²SCAN, with Bader's analysis of the density", "program": "our DFT code", "known_error": "In our tests on ten compounds of lanthanides with 4f in the core, our DFT code's charge on the lanthanide was 0.03 to 0.08 e higher than VASP's, and no other element's differed by more."}, "notes": ["A Bader charge is not an oxidation state: in a salt it's usually smaller, and in an alloy it also counts how the atoms share the space.", "Our own script averages the atoms' charges, and gives any maximum of the density on a bond between two like atoms of a non-metal or metalloid to those atoms.", "The values leave out spin–orbit coupling.", "The remaining notes are on the crystal's structure and ground state.", "Tm is calculated as trivalent, with its 4f electrons held in the core, so their moment and levels are left out. Its PAW file is pslibrary's, regenerated with an added f projector that was set by agreement with VASP.", "Tm's empty 4f level may really lie below the conduction band, and narrow the gap.", "In an intermetallic compound, boride, carbide or silicide of a transition metal, the gap in r²SCAN can be too wide as well as too narrow.", "The ground state's values with spin–orbit coupling are our DFT code's without it, plus the changes that VASP finds in r²SCAN, since our DFT code can't add it with our PAW files that hold 4f electrons in the core."], "structure": {"cell": {"a": 6.445}, "sites": [["Li", "4a", 0, 0, 0], ["Tm", "4c", 0.25, 0.25, 0.25], ["Ni", "4b", 0.5, 0.5, 0.5], ["Sn", "4d", 0.75, 0.75, 0.75]], "relaxed_in": "r²SCAN", "starting_structure": "a calculated one from the Open Quantum Materials Database"}, "values": {"mean_charges_e": {"Li": 0.83, "Tm": 1.36, "Ni": -1.09, "Sn": -1.1}, "mean_basin_volumes_Å3": {"Li": 3.3, "Tm": 16.2, "Ni": 18.9, "Sn": 28.5}}, "ground_state": {"method": "r²SCAN", "program": "our DFT code", "energy_above_hull_meV_per_atom": 0, "magnetic_order_without_4f_moments": "none"}, "run_times": {"this_property": ["Our DFT code, r²SCAN single point with Bader charges (4 atoms, 8×8×8 k-mesh): 11 s on 4 vCPUs (Intel Xeon)."]}}